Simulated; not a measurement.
{"formula": "NiCl2", "space_group": "R-3m", "property": "relaxed structure and ground state", "method": {"name": "BLYP", "program": "dft", "in_general": "The crystal is relaxed with density functional theory in a plane-wave PAW code, using BLYP, a GGA functional, with spin. DFT starts from a learned potential's guess (PET-MAD or PET-OMat) where that lies near the starting structure, and from the starting structure too where the guess goes far. A few collinear magnetic orders are tried wherever a moment survives, and the relaxation keeps the starting symmetry unless such an order lowers it. All this is at 0 K, for perfectly ordered crystals, without zero-point energy, spin–orbit coupling, a Hubbard U or long-range dispersion forces."}, "caution": "Some of these results are doubtful; see the notes after them.", "values": {"volume_Å3_per_atom": 37.8, "density_g_per_cm3": 1.9, "formation_energy_eV_per_atom": -0.701, "band_gap_eV": 1.22, "least_direct_gap_eV": 1.49, "magnetic_order": "ferromagnetic", "net_spin_moment_μB_per_formula_unit": 2.0, "largest_atomic_spin_moment_μB": 1.49}, "structure": {"cell": {"a": 3.579, "c": 30.669}, "sites": [["Ni", "3a", 0, 0, 0], ["Cl", "6c", 0, 0, 0.2902]], "relaxed_in": "BLYP", "starting_structure": "a measured one from the Crystallography Open Database", "before_relaxation": {"space_group": "R-3m", "cell": {"a": 3.483, "c": 17.4}, "sites": [["Ni", "3a", 0, 0, 0], ["Cl", "6c", 0, 0, 0.2551]]}}, "measured": ["The calculation began from the structure of COD 2310380 (Ferrari et al., Acta Crystallographica 16, 846, 1963)."], "notes_on_the_results": {"notes": ["Relaxed NiCl₂: space group R-3m, 3 atoms in the primitive cell, 37.80 Å³ per atom, 1.90 g/cm³", "Neighbours: Ni has 6 Cl at 2.45 Å [NiCl₆ octahedron, angles 86 to 94°]. Cl has 3 Ni at 2.45 Å. The shortest Ni–Ni distance is 3.58 Å.", "The strongest bonds, judged by their lengths, form layers, and the shortest contact between those is Cl–Cl at 7.85 Å.", "DFT ends in this structure from a learned potential's guess, which lay near the starting structure.", "Formation energy: −0.701 eV per atom, from ferromagnetic fcc Ni (space group Fm-3m) and Cl₂ molecules.", "Magnetism: undecided, since the lowest states are too close to rank with confidence. One has opposed spins and no net moment, and the results here are for another, which is ferromagnetic, with a net moment of 2.00 μB per formula unit (μ₀M = 0.206 T). The moments within atomic spheres, whose radii are about 0.4 of each atom's shortest bond and so grow with it, are Ni 1.49, Cl 0.21 μB.", "This is the lowest state found from 12 collinear starts. On the structure to which parallel spins first relaxed, rougher runs with fewer k-points give the states these energies in meV per Ni, by the share of Ni–Ni pairs that are opposed: none at 3.58 Å and all at 10.17 Å, 0.0; none at 3.58 Å and half at 10.17 Å, 0.0; parallel, 0; 1/3 at 3.58 Å and 1/6 at 10.17 Å, +5.5. With each relaxed and with the full k-points, the best other state lies within 0.1 meV per Ni of it. The list leaves out further states, from +17.5 up.", "Band gap (BLYP): 1.22 eV, from the top of the valence bands at Γ in the majority spin to the bottom of the conduction bands at a point near k = (0.24, 0, 0.5) in the other. The least direct gap within one spin is 1.49 eV, at a point near k = (0.23, 0, 0.74). Here k is in the reciprocal axes of the conventional cell."], "on_the_method": {"caveats": ["Its layers, chains or molecules are all but unbound in this functional, so its volume probably depends on where the relaxation stopped."]}}, "run_times": {"this_calculation": ["BLYP single point, 18 runs: from 1 s (3 atoms, 64 k-points, light settings) to 13 s (12 atoms, 64 k-points, spin-polarised, light settings) on 4 vCPUs, summing to 78 s.", "BLYP relaxation, unconverged (3 atoms, 196 k-points, spin-polarised, 30 steps): 59 s on 4 vCPUs (AMD EPYC).", "BLYP relaxation, 3 runs (3 atoms, spin-polarised): from 5 s (100 k-points, 2 steps) to 53 s (512 k-points, 11 steps) on 4 vCPUs, summing to 81 s.", "BLYP relaxation (6 atoms, 256 k-points, spin-polarised, 10 steps): 30 s on 16 vCPUs (AMD EPYC).", "BLYP single point with band energies, 2 runs (3 atoms, 512 k-points, spin-polarised): 8 s (bands at 34 k-points) and 9 s (bands at 82 k-points) on 4 vCPUs (AMD EPYC).", "Together these used 24 vCPU-minutes."]}}